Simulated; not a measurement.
{"formula": "ScWN3", "space_group": "P2_1/m", "property": "point defect", "of": {"defect": "W on N's site", "site": ["N", "2e", 0.783, 0.25, 0.759]}, "method": {"name": "HSE06 supercell at one k-point, with the atoms held where r²SCAN left them after a search in PBEsol, and corrected for its size", "program": "VASP 6.6.1, with our DFT code for the band gap and the permittivities, and pydefect 0.10.1 for the correction"}, "notes": ["Where W has a partly filled d or f shell, its levels are less sure, since its structures and spins come from semilocal functionals, and a hybrid too can misplace such a shell.", "The remaining notes are on the crystal's structure and ground state.", "The gap in r²SCAN is typically 20 to 30% too narrow, by our tests."], "caution": "Some of these results are doubtful; see the notes after them.", "values": {"host_band_gap_eV": 2.58, "stable_charges": [1, 0], "further_charges_may_be_stable": true, "transition_levels": [{"charges": "+1/0", "above_valence_band_eV": 1.99, "below_conduction_band_eV": 0.59}]}, "structure": {"cell": {"a": 5.319, "b": 3.466, "c": 7.907, "beta": 107.91}, "sites": [["Sc", "2e", 0.0291, 0.25, 0.3276], ["W", "2e", 0.4823, 0.25, 0.8165], ["N", "2e", 0.2062, 0.25, 0.606], ["N", "2e", 0.6291, 0.25, 0.1129], ["N", "2e", 0.783, 0.25, 0.759]], "relaxed_in": "r²SCAN", "starting_structure": "a calculated one from the Open Quantum Materials Database"}, "ground_state": {"method": "r²SCAN", "program": "our DFT code", "energy_above_hull_meV_per_atom": 4, "magnetic_order": "none"}, "notes_on_the_results": {"notes": ["Charges from +2 to −1 were calculated, in a supercell of 80 atoms whose images lie 10.6 Å apart. There, at one mean-value k-point, away from Γ, VASP relaxed 17 defect structures with PBEsol, and then, with r²SCAN, the best at each charge that the defect held. A relaxation stops, often at its first step in the second functional, once it is predicted to gain under 4 meV more in the first or 8 meV in the second, and that gain is counted. One that runs out of steps may have up to 50 meV left. The size correction (after Kumagai and Oba) uses a static permittivity of 14 to 24 by axis. Of three sites it is on the one that is lowest at a charge of +1, by 4.14 and 4.37 eV in PBEsol. Its other charges were started only there, and on another site its levels may differ.", "VASP then ran HSE06 on two of the defect's structures and on the perfect cell, with the atoms held. Those are the states that were stable in r²SCAN or might become so, with any other spin that lay lowest in PBEsol but that neither of the two could hold, and the hybrid hasn't tested any other charge. The valence-band top is the perfect cell's highest level, moved by r²SCAN's step from its k-point to the true top, and the gap of 2.6 eV is HSE06's by our DFT code. These values leave out spin–orbit coupling, which hardly changes the ground state's gap.", "As the Fermi level rises through the gap, the defect's charge seems to go from +1 to 0. (+1/0) lies 1.99 eV above the valence-band top and 0.59 eV below the conduction-band bottom. No negative state was found to be stable in the gap.", "Counting from the valence-band top, the study from r²SCAN's energies, in the same gap, has (+1/0) not settled.", "At a charge of +1, with two unpaired electrons and 47% of the atoms' spin on one W, it has 3 N at 2.02 Å, where N had 1 W at 1.79 Å and 2 Sc at 2.21 Å (of which 2 Sc are now 2.88 Å away and 1 W is now 2.73 Å away), and lies 1.9 Å off the site. At a charge of 0, with one unpaired electron and 46% of the atoms' spin on one W, it has 4 N at 1.95 to 2.22 Å, where N had 1 W at 1.79 Å and 2 Sc at 2.21 Å (of which 2 Sc are now 2.97 to 3.20 Å away and 1 W is now 2.77 Å away), and lies 2.2 Å off the site, and one N atom has moved 0.7 Å towards the defect's site.", "At a charge of 0, HSE06 leaves a force of 0.7 eV/Å, net of any in the perfect cell, on an atom, so that state might gain up to some tenths of an eV by relaxing. At a charge of 0 a carrier has a wide orbital, which in so small a cell gains up to 0.12 eV too much by exchange with itself, so it may be bound that much less.", "Each charge's spin was chosen at a k-point that splits degenerate levels, and in PBEsol unless another came close there, so a higher one may be the true one. At a charge of 0 it has moved so far that it is really an interstitial beside a vacancy. Only the nearest neighbours are listed, so longer bonds may be left out.", "The study in r²SCAN has these doubts, which the hybrid hasn't tested. A separate search, for the crystal's doping limits, found this defect lower, with a formation energy at the valence-band top of −3.39 eV at a charge of +8, −3.77 eV at +7, −4.04 eV at +6, −3.08 eV at +5, −1.84 eV at +4, 0.60 eV at +3, 2.63 eV at +2, 4.64 eV at +1 and 8.88 eV at −1, though perhaps on another site. So a stable charge or a level may be missing or wrong here.", "In r²SCAN another spin lay about as low at a charge of +1. The hybrid may not have been run with that spin, so such a charge may be more stable than it seems here.", "HSE06 often makes so wide a gap too narrow, by a few tenths of an eV or, in the widest, by over 2 eV, so levels may lie further from one edge or both than is given, and one just inside the true gap may be missed."], "on_the_method": {"known_error": "This sort of defect wasn't checked systematically, but donors' levels deeper than 0.1 eV were 0.3 eV from measured ones on average, and anion vacancies' 0.5 eV."}}, "run_times": {"this_property": ["Our DFT code, r²SCAN single point (10 atoms, 72 k-points): 7 s on 4 vCPUs (AMD EPYC).", "Our DFT code, HSE06 single point with band energies (10 atoms, 72 k-points, bands at 4 k-points): 72 s on 16 vCPUs (AMD EPYC).", "Our DFT code, r²SCAN single point with band energies (10 atoms, 150 k-points, bands at 4 k-points): 8 s on 4 vCPUs (AMD EPYC).", "Our DFT code, r²SCAN DFPT Γ-point phonons, permittivity and Born charges with their ground state (10 atoms, 120 k-points, further k-points of its own for the field's response): 31 s on 16 vCPUs (AMD EPYC).", "pydefect, finite-size charge corrections, 18 runs: 2 to 3 s each on 4 vCPUs, summing to 43 s.", "Its runs, timed or not, include those on the perfect crystal, and the semilocal search for the defect's structures."]}}